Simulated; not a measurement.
{"formula": "NaB15", "space_group": "I2_12_12_1", "property": "elastic stiffness", "method": {"name": "r²SCAN, from the stresses under strains of about 1% with the atoms relaxed, at 0 K", "program": "dft", "known_error": "In our tests of r²SCAN on semiconductors and insulators without moments, the bulk modulus was typically 6% from the measured one (167 crystals), and the shear modulus 4%, mostly too high (57)."}, "notes": ["The constants are the independent ones, in Voigt's notation, with x along a and y in the plane of a and b.", "The first three moduli are a polycrystal's, as Hill's means of Reuss's and Voigt's bounds, and they give the sound speeds and the Debye temperature. The hydrostatic bulk modulus is a single crystal's, in the limit of zero pressure. The minimum conductivity is Cahill's estimate of what vibrations alone would carry in the same solid fully disordered, at high temperature, and isn't the crystal's.", "An elastically stable crystal can still have unstable vibrations.", "The remaining notes are on the crystal's structure and ground state.", "The gap in r²SCAN is typically 20 to 30% too narrow, by our tests."], "values": {"bulk_modulus_GPa": 202, "shear_modulus_GPa": 201, "young_modulus_GPa": 452, "poisson_ratio": 0.13, "elastically_stable": true, "elastic_constants_GPa": {"C11": 465, "C12": 77.1, "C13": 52.4, "C22": 533, "C23": 53.4, "C33": 459, "C44": 173, "C55": 161, "C66": 260}, "density_g_per_cm3": 2.53, "hydrostatic_bulk_modulus_GPa": 201, "bulk_modulus_bounds_GPa": [201, 202], "shear_modulus_bounds_GPa": [198, 204], "universal_anisotropy_index": 0.16, "bulk_over_shear_modulus": 1.01, "young_moduli_along_x_y_z_GPa": [449, 515, 449], "linear_compressibilities_along_x_y_z_per_TPa": [1.71, 1.45, 1.82], "longitudinal_sound_speed_km_per_s": 13.6, "transverse_sound_speed_km_per_s": 8.9, "mean_sound_speed_km_per_s": 9.76, "debye_temperature_K": 1478, "minimum_lattice_thermal_conductivity_W_per_m_K": 4.5}, "measured": ["Measured on NaB15 (Imma): density 2.428 g/cm³ (calculated from the unit cell).", "Measured on NaB15 (Imma): density 2.428 g/cm³ (single crystal, X-ray density from cell parameters, X-ray diffraction).", "Measured on NaB15 (Imma): density 2.44 g/cm³ (single crystal)."], "structure": {"cell": {"a": 5.691, "b": 8.214, "c": 10.393}, "sites": [["Na", "4b", 0.25, 0.1491, 0], ["B", "4c", 0, 0.25, 0.3649], ["B", "8d", 0.004, 0.4611, 0.3325], ["B", "8d", 0.022, 0.047, 0.6709], ["B", "8d", 0.081, 0.3391, 0.8108], ["B", "8d", 0.0947, 0.3375, 0.191], ["B", "8d", 0.2319, 0.3368, 0.6601], ["B", "8d", 0.2384, 0.4684, 0.9172], ["B", "8d", 0.2413, 0.1368, 0.4133]], "relaxed_in": "r²SCAN", "starting_structure": "a calculated one from the Open Quantum Materials Database"}, "ground_state": {"method": "r²SCAN", "program": "dft", "energy_above_hull_meV_per_atom": 0, "magnetic_order": "none"}, "run_times": {"this_property": ["r²SCAN relaxation in a fixed cell for the elastic constants, 7 runs (32 atoms, 75 k-points): from 9 s (1 step) to 39 s (6 steps) on 16 vCPUs, summing to 3.1 min."]}}